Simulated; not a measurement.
{"formula": "Ba3ErRu2O9", "space_group": "P6_3/mmc", "property": "a calculation that gave no result", "of": {"calculation": "the phonons' Boltzmann equation", "settings": {"functional": "r2SCAN", "temperature": 300, "grain": 100}}, "method": {"name": "the phonons' Boltzmann equation, for the crystal as relaxed in r²SCAN", "program": "our DFT code"}, "notes": ["The remaining notes are on the crystal's structure and ground state.", "Er is calculated as trivalent, with its 4f electrons held in the core, so their moment and levels are left out. Its PAW file is pslibrary's, regenerated with an added f projector that was set by agreement with VASP.", "r²SCAN can choose the wrong magnetic order, or give one to a crystal that really has none."], "caution": "The crystal's structure or ground state is in some doubt; see the notes after the results.", "structure": {"cell": {"a": 5.895, "c": 14.387}, "sites": [["Ba", "2b", 0, 0, 0.25], ["Ba", "4f", "1/3", "2/3", 0.0967], ["Er", "2a", 0, 0, 0], ["Ru", "4f", "1/3", "2/3", 0.6612], ["O", "6h", 0.5111, 0.0222, 0.25], ["O", "12k", 0.175, 0.35, 0.5877]], "relaxed_in": "r²SCAN", "starting_structure": "a measured one from the Crystallography Open Database"}, "ground_state": {"method": "r²SCAN", "program": "our DFT code", "energy_above_hull_meV_per_atom": 0, "magnetic_order_without_4f_moments": "antiferromagnetic"}, "notes_on_the_results": {"notes": ["The conductivity isn't settled, since in 4 of the 22 pairs of displaced supercells the electrons settled with other magnetic moments than the crystal's at rest.", "The remaining notes are on the crystal's structure and ground state.", "Without a U, the gap in r²SCAN of a compound with moments on an open d shell can be several times too narrow.", "The ground state leaves out spin–orbit coupling, which is strong on Ru, and can change or remove the moments, and with them the order and any gap."]}, "run_times": {"this_calculation": ["Drawing of randomly displaced supercells: 2 s on 4 vCPUs (AMD EPYC).", "Our DFT code, r²SCAN single point, 48 runs (spin-polarised): from 27 s (90 atoms, 3 k-points) to 3.0 min (150 atoms, 6 k-points) on 16 vCPUs (AMD EPYC), summing to 60 min.", "Together these used 16 vCPU-hours."]}}